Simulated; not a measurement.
{"material": "amorphous Hf₈₉Zr₁₁ oxide", "family": "amorphous high-κ oxides", "design": {"base": "Hf", "second": "Zr", "second_percent": 11, "third": null, "third_percent": 0, "fourth": null, "fourth_percent": 0, "nitrogen": 0}, "nominal_atomic_percent": {"Hf": 29.67, "O": 66.67, "Zr": 3.67}, "method": "One cell of this glass, which learned potentials quenched from the melt and DFT then relaxed. One cell's values scatter about the glass's. Springs kept the hot anions from pairing. So fast a quench leaves more disorder than a real glass has, and the composition may really crystallise or unmix. VASP then calculated the cells in r²SCAN+rVV10 at one k-point, without spin. A cell counts as relaxed if no force is over 0.15 eV/Å. A learned potential proposes how the ions follow a strain or a field, and directions in which it slides are pinned. That can leave one cell's modulus a fifth too high. The moduli are Voigt's averages, an upper bound. Neighbours are counted within 1.32 times the cation's usual distance to its three nearest anions, and their means are over the cations. The mean bond length averages each kind of bond's median. The formation energy is from the elements' crystals and molecules, whose runs had their own cutoff and k-meshes, with no correction. The electrons' responses are plain r²SCAN's. The spectrum is of independent electrons on a finer mesh, with the empty bands raised by HSE06's shift. Tauc's line is fitted where α is 30,000 to 200,000 per cm, and no gap is given where it ends well below the cells' lowest transitions. The index is at 633 nm, from ε∞ in a finite field, with that spectrum's dispersion.", "check_against_measurements": {"summary": "Against measurements on dense films and bulk glasses of oxides and oxynitrides, this method's mean error, and its root-mean-square error in a change, were: density 1% low and 5% (45 cases); Young's modulus 18% low and 21% (29 cases); index 1% high and 3% (34 cases); dielectric constant κ 3% low and 37% (76 cases); Tauc gap 13% low and 23% (31 cases, and 1 with no value). Over amorphous materials of all sorts, they were 1% high and 2% for 50 bond lengths, and 1% high and 13% for 53 coordination numbers. No formation energy or thermal conductivity was compared.", "properties": {"density": {"bar": "met", "least_change_taken_as_resolved": "12%"}, "Young's modulus": {"bar": "missed, with an error in a change of 21% (23% among films), against a bar of 11% and 64% for predicting no change", "least_change_taken_as_resolved": "26%"}, "refractive index": {"bar": "missed, with an error in a change of 4.1% among films, against a bar of 3.5% and 19% for predicting no change", "least_change_taken_as_resolved": "7%"}, "dielectric constant κ": {"bar": "missed, with an error in a change of 37% (45% among films), against a bar of 15% and 90% for predicting no change", "least_change_taken_as_resolved": "57%"}, "Tauc gap": {"bar": "missed, with an error in a change of 23%, against a bar of 9% and 39% for predicting no change", "least_change_taken_as_resolved": "26%"}, "mean bond length": {"bar": "missed, with an error in a change of 2.7% among films, against a bar of 2% and 22% for predicting no change", "least_change_taken_as_resolved": "4%"}, "mean coordination number": {"bar": "missed, with an error in a change of 13% (15% among films), against a bar of 10% and 69% for predicting no change", "least_change_taken_as_resolved": "17%"}}}, "atoms_in_the_cell": {"Hf": 30, "O": 66, "Zr": 3}, "density_g_per_cm3": 8.777, "youngs_modulus_gpa": 128.18, "mean_coordination": 6.273, "mean_bond_length_angstrom": 2.093, "formation_energy_ev_per_atom": -3.702, "static_dielectric_constant": 18.373, "refractive_index": 2.067, "tauc_gap_ev": 5.537, "bulk_modulus_gpa": 129.269, "shear_modulus_gpa": 48.017, "electronic_dielectric_constant": 4.149, "hse06_gap_between_levels_at_gamma_ev": 5.241, "failures": [], "structure_from_the_learned_potential": {"cubic_cell_side_angstrom": 10.849, "positions_angstrom": {"Hf": [[8.312, 7.679, 2.752], [8.532, 9.566, 7.503], [7.964, 2.678, 4.562], [7.396, 6.141, 6.197], [5.081, 5.796, 8.364], [0.941, 1.505, 0.977], [6.282, 1.9, 1.633], [9.042, 3.78, 7.926], [0.689, 5.595, 1.274], [5.364, 4.688, 3.394], [8.783, 1.274, 10.299], [6.12, 2.862, 7.104], [3.309, 7.045, 2.254], [0.911, 2.075, 8.771], [5.78, 0.607, 9.421], [3.943, 7.702, 5.476], [6.184, 6.329, 0.478], [9.828, 0.404, 3.149], [3.749, 3.579, 0.355], [0.461, 1.131, 5.838], [3.709, 10.735, 6.918], [4.06, 8.49, 9.895], [6.173, 9.59, 1.394], [2.726, 4.262, 6.217], [0.949, 9.16, 7.848], [9.3, 6.918, 9.481], [6.328, 10.676, 4.482], [1.46, 5.804, 8.963], [1.925, 3.29, 3.557], [10.184, 5.601, 4.647]], "O": [[5.217, 4.824, 10.128], [8.068, 2.728, 6.546], [7.003, 3.408, 2.87], [0.679, 7.266, 7.847], [7.601, 8.175, 0.884], [9.72, 9.192, 2.872], [0.98, 4.474, 4.977], [4.694, 9.812, 8.317], [10.626, 2.559, 7.1], [0.235, 7.359, 4.947], [2.891, 8.355, 3.786], [4.672, 6.602, 3.907], [4.501, 4.137, 7.274], [7.086, 2.222, 8.83], [0.586, 10.531, 4.413], [1.778, 4.042, 8.036], [4.78, 3.154, 2.079], [10.161, 5.294, 8.784], [9.239, 5.136, 6.325], [8.32, 7.553, 7.759], [0.507, 1.865, 3.018], [7.78, 10.652, 8.949], [1.778, 0.625, 7.507], [8.161, 5.771, 10.746], [2.135, 4.984, 10.745], [3.729, 3.951, 4.415], [5.432, 0.255, 2.587], [2.125, 9.393, 9.452], [2.719, 7.85, 0.395], [7.895, 2.802, 0.594], [7.544, 9.995, 5.92], [5.574, 6.994, 6.64], [1.269, 10.441, 1.45], [9.805, 6.167, 2.45], [4.854, 10.129, 10.757], [4.507, 5.484, 1.559], [9.73, 0.986, 1.233], [9.851, 2.788, 9.474], [0.089, 0.663, 9.962], [7.094, 0.348, 0.414], [4.684, 9.895, 5.383], [5.045, 2.01, 10.721], [8.358, 6.902, 4.635], [7.063, 4.859, 7.864], [5.777, 7.362, 9.565], [2.066, 5.35, 2.69], [10.331, 10.266, 6.957], [10.17, 8.888, 9.477], [2.399, 2.77, 1.71], [9.566, 1.432, 4.894], [6.583, 4.537, 5.168], [10.529, 3.907, 1.162], [6.843, 9.017, 3.297], [2.547, 9.042, 6.575], [2.138, 2.175, 5.343], [1.065, 7.667, 1.996], [2.23, 2.276, 10.229], [3.329, 6.716, 8.799], [2.904, 6.191, 6.153], [9.278, 3.982, 3.692], [6.114, 1.735, 5.289], [7.804, 0.967, 3.26], [4.793, 1.428, 7.752], [7.067, 5.885, 2.319], [0.253, 6.832, 10.548], [5.0, 7.923, 1.218]], "Zr": [[8.604, 4.373, 1.722], [0.914, 8.91, 0.193], [0.859, 8.679, 3.735]]}}, "structure_relaxed_by_dft": {"cubic_cell_side_angstrom": 10.814, "positions_angstrom": {"Hf": [[8.295, 7.639, 2.737], [8.505, 9.524, 7.48], [7.944, 2.665, 4.542], [7.394, 6.134, 6.198], [5.063, 5.785, 8.325], [0.926, 1.528, 0.996], [6.264, 1.884, 1.626], [8.985, 3.749, 7.941], [0.694, 5.57, 1.269], [5.36, 4.673, 3.392], [8.76, 1.255, 10.266], [6.102, 2.879, 7.052], [3.312, 7.028, 2.238], [0.911, 2.076, 8.757], [5.761, 0.608, 9.366], [3.935, 7.688, 5.461], [6.154, 6.302, 0.474], [9.801, 0.389, 3.14], [3.749, 3.568, 0.356], [0.442, 1.143, 5.826], [3.68, 10.751, 6.846], [4.028, 8.478, 9.809], [6.169, 9.547, 1.372], [2.709, 4.242, 6.209], [0.942, 9.147, 7.802], [9.259, 6.907, 9.459], [6.307, 10.631, 4.444], [1.432, 5.793, 8.93], [1.949, 3.271, 3.558], [10.152, 5.576, 4.643]], "O": [[5.191, 4.809, 10.089], [8.046, 2.729, 6.515], [6.99, 3.395, 2.852], [0.634, 7.255, 7.818], [7.607, 8.134, 0.851], [9.699, 9.148, 2.846], [0.975, 4.441, 4.965], [4.637, 9.812, 8.266], [10.576, 2.559, 7.096], [0.244, 7.337, 4.913], [2.898, 8.341, 3.764], [4.656, 6.575, 3.895], [4.472, 4.124, 7.263], [7.102, 2.248, 8.793], [0.574, 10.49, 4.429], [1.761, 4.024, 8.026], [4.768, 3.14, 2.082], [10.115, 5.27, 8.775], [9.216, 5.113, 6.328], [8.281, 7.507, 7.725], [0.516, 1.853, 3.047], [7.726, 10.627, 8.893], [1.76, 0.615, 7.492], [8.13, 5.721, 10.723], [2.135, 4.986, 10.709], [3.732, 3.942, 4.417], [5.404, 0.236, 2.56], [2.094, 9.37, 9.416], [2.729, 7.893, 0.408], [7.867, 2.785, 0.58], [7.526, 9.947, 5.887], [5.558, 6.985, 6.617], [1.22, 10.409, 1.509], [9.773, 6.133, 2.424], [4.867, 10.08, 10.696], [4.485, 5.455, 1.549], [9.691, 1.017, 1.249], [9.848, 2.776, 9.479], [0.096, 0.639, 9.954], [7.087, 0.338, 0.404], [4.674, 9.851, 5.353], [5.039, 2.001, 10.677], [8.34, 6.864, 4.617], [7.023, 4.85, 7.847], [5.759, 7.343, 9.531], [2.061, 5.319, 2.691], [10.28, 10.257, 6.933], [10.09, 8.876, 9.434], [2.405, 2.753, 1.712], [9.519, 1.415, 4.883], [6.557, 4.507, 5.171], [10.524, 3.853, 1.179], [6.842, 8.979, 3.279], [2.543, 9.02, 6.547], [2.17, 2.153, 5.362], [1.068, 7.619, 1.978], [2.233, 2.282, 10.206], [3.306, 6.708, 8.769], [2.889, 6.175, 6.149], [9.255, 3.969, 3.684], [6.095, 1.723, 5.252], [7.774, 0.953, 3.23], [4.792, 1.436, 7.703], [7.035, 5.865, 2.324], [0.251, 6.827, 10.507], [5.005, 7.883, 1.245]], "Zr": [[8.576, 4.35, 1.707], [0.895, 8.904, 0.202], [0.878, 8.664, 3.709]]}}, "run_times": ["melt and quench on the learned potential PET-MAD-S 1.6 (with VASP's single points, to correct its pressure), 6 runs (99 to 102 atoms): 5,259 to 8,254 s each on 4 vCPUs (AMD EPYC, Intel Xeon).", "r²SCAN+rVV10 relaxation in VASP, 6 runs (99 to 102 atoms): 268 to 2,338 s each on 16 vCPUs (AMD EPYC, Intel Xeon).", "r²SCAN response to a field in VASP, 4 runs (99 to 102 atoms): 855 to 1,982 s each on 16 vCPUs (AMD EPYC, Intel Xeon).", "r²SCAN+rVV10 force constants in VASP, 4 runs (99 to 102 atoms): 516 to 699 s each on 16 vCPUs (AMD EPYC, Intel Xeon).", "r²SCAN+rVV10 elastic constants in VASP, 6 runs (99 to 102 atoms): 824 to 1,376 s each on 16 vCPUs (AMD EPYC, Intel Xeon).", "HSE06 levels in VASP, 4 runs (99 to 102 atoms): 212 to 285 s each on 16 vCPUs (AMD EPYC, Intel Xeon).", "r²SCAN optical spectrum in VASP, 4 runs (99 to 102 atoms): 465 to 828 s each on 16 vCPUs (AMD EPYC, Intel Xeon)."]}